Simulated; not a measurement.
{"formula": "CaPd6Ag6", "space_group": "Immm", "property": "plasma frequency and Fermi velocity", "method": {"name": "r²SCAN", "program": "The DFT code and BoltzTraP2 26.3.1", "known_error": "In our tests on 28 metals, its plasma frequencies missed the measured ones by 13% in the median and were mostly too high, most of all in the magnets Fe and FeSn, at 1.7 and 2.6 times the measured."}, "notes": ["BoltzTraP2 interpolated the bands from 2699 irreducible k-points. The sums over the Fermi surface are at 300 K, without spin–orbit coupling. The plasma frequency is Drude's, unscreened. All electrons are taken to have one mean free path λ, which isn't calculated. Correlations that make electrons heavier are left out."], "values": {"plasma_frequency_eV": 4.77, "rms_fermi_velocity_1e5_m_per_s": 6.78, "resistivity_times_mean_free_path_1e-16_ohm_m2": 15.4, "lowest_plasma_frequency_eV": 4.52, "highest_plasma_frequency_eV": 4.98, "resistivity_times_mean_free_path_along_best_axis_1e-16_ohm_m2": 13.7, "resistivity_times_mean_free_path_along_worst_axis_1e-16_ohm_m2": 18.8}, "structure": {"cell": {"a": 5.317, "b": 9.253, "c": 9.27}, "sites": [["Ca", "2a", 0, 0, 0], ["Pd", "4j", 0.5, 0, 0.2237], ["Pd", "8k", 0.25, 0.25, 0.25], ["Ag", "4g", 0, 0.3512, 0], ["Ag", "4h", 0, 0.2929, 0.5], ["Ag", "4i", 0, 0, 0.3478]], "relaxed_in": "r²SCAN", "starting_structure": "a calculated one from the Alexandria database"}, "ground_state": {"method": "r²SCAN", "program": "dft", "energy_above_hull_meV_per_atom": 37, "magnetic_order": "none"}, "notes_on_the_results": {"notes": ["The plasma frequency is 4.98 eV along a, 4.82 along b and 4.52 along c, with a root mean square of 4.77. On their own k-mesh, these sums have 0.33 states per eV and atom at the Fermi level.", "The resistivity times λ is 13.7 × 10⁻¹⁶ Ω m² along a, 14.6 along b and 18.8 along c, with a harmonic mean of 15.4."]}, "run_times": {"this_property": ["r²SCAN single point with band energies, 13 runs (13 atoms, 180 k-points): from 15 s (bands at 59 k-points) to 58 s (bands at 320 k-points) on 16 vCPUs, summing to 9.1 min.", "BoltzTraP2, band interpolation and Boltzmann transport, 5 runs (13 atoms): from 8 s (6 bands, 59 irreducible k-points) to 32 s (8 bands, 2,699 irreducible k-points) on 4 vCPUs (AMD EPYC), summing to 71 s.", "Together these used 2.5 vCPU-hours."]}}